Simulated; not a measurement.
{"formula": "Ga2O3", "space_group": "C2/m", "property": "surface energy and band edges", "of": {"face": "(0 0 1)", "termination": "O, with Ga at 0.69 Å beneath it as cut"}, "method": {"name": "r²SCAN on a slab, with HSE06 for the band edges that are marked so", "program": "dft", "known_error": "In our tests on ten faces, ionisation energies were on average 0.4 eV off in HSE06 and 0.8 in r²SCAN, and up to 1.1 and 1.7 too low (MgO), and seven faces' affinities 0.3 and 0.4 eV off on average, and up to 0.9 and 1.2; the surface energy is untested."}, "notes": ["The band edges are the crystal's own, and leave out the face's states in the gap.", "The cut breaks 21.5 Ga–O (2.08 Å) bonds per nm², for the two new faces together.", "The slab is bare and stoichiometric. A learned potential (PET-OMat) chose its cut and starting positions, from which r²SCAN relaxed it, with its middle held. A reconstruction may have been missed.", "The remaining notes are on the crystal's structure and ground state.", "The gap in r²SCAN is typically 20 to 30% too narrow, by our tests."], "values": {"surface_energy_J_per_m2": 1.35, "ionisation_energy_eV": 8.35, "electron_affinity_eV": 5.33, "ionisation_energy_hse06_eV": 9.21, "electron_affinity_hse06_eV": 5.03, "gap_at_face_eV": 1.73, "filled_surface_states_above_valence_top_eV": 1.29, "tensile_surface_stress_averaged_over_directions_N_per_m": 0.2, "outer_atoms_move_out_from_slab_middle_A": {"O": -0.11}}, "measured": ["The measured electron affinity is 4 eV, on the (100) face, by photoemission spectroscopy, on a single crystal (Mohamed et al., Applied Physics Letters, 2012). In this crystal's measurements the axes have been renamed where needed, so that a, b and c should be those of about 12.21, 3.04 and 5.80 Å. The papers and the calculated cell may name them otherwise.", "A measured value depends on the face, and on how clean and flat the surface was.", "Measured on Ga2O3 (C2/m): electron affinity 4 eV (approximate)."], "structure": {"cell": {"a": 12.257, "b": 3.039, "c": 5.808, "beta": 103.8}, "sites": [["Ga", "4i", 0.0905, 0, 0.2948], ["Ga", "4i", 0.3413, 0, 0.1855], ["O", "4i", 0.1642, 0, 0.6091], ["O", "4i", 0.1733, 0, 0.0635], ["O", "4i", 0.4963, 0, 0.7562]], "relaxed_in": "r²SCAN", "starting_structure": "a measured one from the Crystallography Open Database", "slab": {"atoms": 40, "thickness_A": 22.6, "surface_cell": {"a": 3.04, "b": 6.31, "gamma": 76.1}}}, "ground_state": {"method": "r²SCAN", "program": "dft", "energy_above_hull_meV_per_atom": 0, "magnetic_order": "none"}, "run_times": {"this_property": ["The learned potential PET-OMat, screening and relaxations of candidate slabs, 3 runs (at most 128 atoms): from 53 s (1 face) to 5.7 min (15 faces) on 16 vCPUs (AMD EPYC), summing to 7.8 min.", "r²SCAN relaxation in a fixed cell, 8 runs (18 k-points, cell with vacuum): from 14 s (30 atoms, 3 steps) to 91 s (40 atoms, 5 steps) on 16 vCPUs, summing to 6.6 min.", "r²SCAN single point, 9 runs: from 5 s (10 atoms, 140 k-points) to 42 s (30 atoms, 28 k-points, cell with vacuum) on 4 vCPUs, summing to 2.9 min.", "r²SCAN single point, 6 runs (cell with vacuum): from 7 s (30 atoms, 21 k-points) to 21 s (50 atoms, 21 k-points) on 16 vCPUs (AMD EPYC), summing to 78 s.", "r²SCAN single point with band energies, 4 runs (cell with vacuum): from 35 s (40 atoms, 28 k-points, bands at 38 k-points) to 49 s (50 atoms, 21 k-points, bands at 38 k-points) on 16 vCPUs (AMD EPYC), summing to 2.7 min.", "r²SCAN single point with band energies, 2 runs (10 atoms, bands at 1 k-point): 3 s (80 k-points) and 7 s (72 k-points) on 4 vCPUs.", "HSE06 single point with band energies (10 atoms, 72 k-points, bands at 2 k-points): 51 s on 16 vCPUs (Intel Xeon).", "HSE06 single point, 4 runs (30 atoms, cell with vacuum): from 84 s (8 k-points) to 2.5 min (12 k-points) on 16 vCPUs, summing to 7.4 min.", "Together these used 7.3 vCPU-hours.", "These runs were for 4 cuts of its faces together."]}}